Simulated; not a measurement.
{"formula": "K5Pu3O12", "space_group": "P-62m", "property": "plasma frequency and Fermi velocity", "method": {"name": "r²SCAN+U (U = 1 eV on Pu)", "program": "The DFT code and BoltzTraP2 26.3.1", "known_error": "In our tests on 28 metals, its plasma frequencies missed the measured ones by 13% in the median and were mostly too high, most of all in the magnets Fe and FeSn, at 1.7 and 2.6 times the measured."}, "notes": ["BoltzTraP2 interpolated the bands from 168 irreducible k-points. The sums over the Fermi surface are at 300 K, without spin–orbit coupling. The plasma frequency is Drude's, unscreened. All electrons are taken to have one mean free path λ, which isn't calculated. Correlations that make electrons heavier are left out.", "In reality an actinide's 5f bands are much changed by spin–orbit coupling and by correlation, which are left out, so these figures are only a rough guide wherever those bands reach the Fermi level.", "These figures depend on the U, and this method can leave a real Mott insulator metallic.", "These are the figures of the magnetic order that is given, and can change much with that order.", "The remaining notes are on the crystal's structure and ground state.", "r²SCAN+U can choose the wrong magnetic order, or give one to a crystal that really has none."], "caution": "Some of these results are doubtful; see the notes after them.", "values": {"plasma_frequency_eV": 1.45, "rms_fermi_velocity_1e5_m_per_s": 5.48, "resistivity_times_mean_free_path_1e-16_ohm_m2": 127, "lowest_plasma_frequency_eV": 0.01, "highest_plasma_frequency_eV": 2.52, "resistivity_times_mean_free_path_along_best_axis_1e-16_ohm_m2": 42.4, "resistivity_times_mean_free_path_along_worst_axis_1e-16_ohm_m2": null, "spin_polarisation_of_current_percent": 100}, "structure": {"cell": {"a": 10.671, "c": 3.466}, "sites": [["K", "2c", "1/3", "2/3", 0], ["K", "3f", 0.2822, 0, 0], ["Pu", "3g", 0.6591, 0, 0.5], ["O", "3f", 0.5356, 0, 0], ["O", "3f", 0.7815, 0, 0], ["O", "6k", 0.2006, 0.7637, 0.5]], "relaxed_in": "r²SCAN+U (U = 1 eV on Pu)", "starting_structure": "a calculated one from the Alexandria database"}, "ground_state": {"method": "r²SCAN+U", "program": "dft", "energy_above_hull_meV_per_atom": 15, "magnetic_order": "ferromagnetic", "kind_of_order_is_decided_in_this_method": false}, "notes_on_the_results": {"notes": ["The plasma frequency is 0.01 eV in the ab plane and 2.52 along c, with a root mean square of 1.45.", "The resistivity times λ is over 100000 × 10⁻¹⁶ Ω m² in the ab plane and 42.4 along c, with a harmonic mean of 127. A product of over 999 isn't given as a value, since it is only rough, and the k-mesh's noise can make it far too low.", "The mean plasma frequency is 1.45 eV for the majority spin and 0.00 eV for the minority spin, which add in squares. In these sums the two spins have 0.05 and 0.00 states per eV and atom. With one relaxation time, the current's spin polarisation is 100%, in favour of the majority spin.", "A plasma frequency under 0.2 eV may be mostly the k-mesh's noise.", "Its free electrons move almost only along one direction. Such a metal often opens a gap by a Peierls distortion, which needs a larger cell or less symmetry than the relaxation allows.", "The remaining notes are on the crystal's structure and ground state.", "The ground state's moments on plutonium are the spins alone, without the orbital moments that spin–orbit coupling brings. The real moments on plutonium, and their order, may be quite different, or they may vanish.", "The magnetic order is undecided, since the lowest states are too close to rank with confidence.", "The crystal comes out as a metal with its U, which suits insulators: a U favours moments, and an order of charges or orbitals that would open a gap can be missed."]}, "run_times": {"this_property": ["r²SCAN+U single point with band energies, 5 runs (20 atoms, 504 k-points, spin-polarised): from 2.2 min (bands at 35 k-points) to 8.4 min (bands at 320 k-points) on 16 vCPUs (Intel Xeon), summing to 25 min.", "BoltzTraP2, band interpolation and Boltzmann transport, 3 runs (20 atoms, 6 bands): from 3 s (35 irreducible k-points) to 4 s (168 irreducible k-points) on 4 vCPUs (AMD EPYC), summing to 10 s.", "Together these used 6.8 vCPU-hours."]}}